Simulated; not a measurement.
{"formula": "Yb6Co30P19", "space_group": "P-6", "property": "a calculation that gave no result", "of": {"calculation": "relaxation and ground state"}, "method": {"name": "r²SCAN", "program": "dft"}, "structure": {"cell": {"a": 14.654, "c": 3.545}, "sites": [["Yb", "3j", 0.0968, 0.3931, 0], ["Yb", "3k", 0.3925, 0.2953, 0.5], ["Co", "3j", 0.0276, 0.1573, 0], ["Co", "3j", 0.0469, 0.7751, 0], ["Co", "3j", 0.2255, 0.6518, 0], ["Co", "3j", 0.417, 0.1512, 0], ["Co", "3j", 0.5362, 0.0742, 0], ["Co", "3k", 0.0737, 0.5377, 0.5], ["Co", "3k", 0.1362, 0.1122, 0.5], ["Co", "3k", 0.1506, 0.7348, 0.5], ["Co", "3k", 0.2743, 0.0513, 0.5], ["Co", "3k", 0.5737, 0.2259, 0.5], ["P", "1a", 0, 0, 0], ["P", "3j", 0.0619, 0.6296, 0], ["P", "3j", 0.2565, 0.1369, 0], ["P", "3j", 0.549, 0.3174, 0], ["P", "3k", 0.12, 0.2556, 0.5], ["P", "3k", 0.2315, 0.5487, 0.5], ["P", "3k", 0.4334, 0.0628, 0.5]], "relaxed_in": null, "starting_structure": "a calculated one from the Materials Project"}, "notes_on_the_results": {"notes": ["It was stopped before it finished."]}, "run_times": {"relaxation_and_ground_state": ["The learned potential PET-OMat, first guess at the structure, which DFT may not use (55 atoms): 15 s on 4 vCPUs (AMD EPYC).", "r²SCAN single point, 80 runs (55 atoms): from 32 s (99 k-points, light settings) to 55 min (99 k-points, spin-polarised, light settings) on 16 vCPUs, summing to 11 h.", "r²SCAN relaxation (55 atoms, 99 k-points, spin-polarised, 6 steps): 12 min on 16 vCPUs (Intel Xeon).", "r²SCAN single point, with its SCF unconverged (110 atoms, 96 k-points, spin-polarised, light settings): 2.7 h on 32 vCPUs (Intel Xeon).", "r²SCAN single point, with its SCF unconverged, 10 runs (55 atoms, 99 k-points, spin-polarised, light settings): 24 to 57 min each on 16 vCPUs, summing to 6.4 h.", "r²SCAN single point, out of memory (110 atoms, 96 k-points, spin-polarised, light settings): 3 s on 32 vCPUs (AMD EPYC).", "r²SCAN single point, 10 runs (spin-polarised, light settings): from 60 min (55 atoms, 99 k-points) to 4.4 h (110 atoms, 96 k-points) on 32 vCPUs (Intel Xeon), summing to 20 h.", "Together these used 989 vCPU-hours."]}}